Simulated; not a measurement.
{"formula": "RbBi2", "space_group": "Fd-3m", "property": "sound speeds, the Debye temperature, and rough estimates of the thermal conductivity", "method": {"name": "Christoffel's equation for sound, starting from the crystal as relaxed in optB88-vdW", "program": "VASP 6.6.1", "run_in": "optB88-vdW", "by_quantity": ["Debye temperature, longitudinal speed of sound, transverse speed of sound: optB88-vdW, from the elastic constants"], "in_general": "The elastic constants, from strained cells in the ground state's own method, give the speeds and the Debye temperature. Cahill's model gives the conductivity of a glass, and Slack's formula a rough one for the crystal, with no scattering calculated and the anharmonicity guessed from Poisson's ratio. In our test on 51 measured crystals, with r²SCAN's elastic constants, Slack's was typically off by a factor of 2.6, either way. The ground state's own program gives the stresses. Our own scripts fit the elastic constants to them, and apply the published formulas."}, "structure": {"origin_choice": 2, "cell": {"a": 9.617}, "sites": [["Rb", "8a", 0.125, 0.125, 0.125], ["Bi", "16d", 0.5, 0.5, 0.5]], "relaxed_in": "optB88-vdW", "starting_structure": "a calculated one from the Materials Project"}, "values": {"longitudinal_sound_speed_of_a_polycrystal_in_km/s": 2.44, "shear_sound_speed_of_a_polycrystal_in_km/s": 1.14, "Debye_mean_of_the_sound_speeds_in_km/s": 1.29, "highest_sound_speed_in_any_direction_in_km/s": 2.45, "lowest_sound_speed_in_any_direction_in_km/s": 1.13, "acoustic_impedance_of_a_polycrystal_in_MRayl": 18.3, "Debye_temperature_from_the_elastic_constants_in_K": 115, "least_lattice_thermal_conductivity_at_300_K_by_Cahill's_model_in_W/(m_K)": 0.23, "lattice_thermal_conductivity_at_300_K_by_Slack's_formula_in_W/(m_K)": null}, "notes_on_the_results": {"notes": ["Sound, from the elastic constants by VASP's optB88-vdW: in a polycrystal 2.44 km/s lengthwise and 1.14 in shear, from a bulk modulus of 31.7 GPa, a shear modulus of 9.8 GPa and a density of 7.52 g/cm³. Its acoustic impedance is 18.3 MRayl.", "The three waves' speeds in km/s are 2.45, 1.13 and 1.13 along a. Over all directions they range from 1.13 to 2.45.", "Debye temperature: 115 K, from a mean speed of 1.29 km/s, which is over the single crystal's directions and weights the slowest waves most.", "Cahill's model gives 0.23 W/(m K) at 300 K for the conductivity that its lattice would have as a glass, which is roughly the least that it could have.", "In optB88-vdW it is a metal, whose electrons carry and scatter heat, so Slack's estimate is left out."]}, "run_times": {"this_calculation": ["The learned potential PET-OMat, finite-difference Hessian to precondition DFT's relaxation, 2 runs (6 atoms): 10 s each on 4 vCPUs (AMD EPYC).", "VASP, optB88-vdW relaxation in a fixed cell for the elastic constants, 2 runs (6 atoms, 10×10×10 k-mesh, 2 steps): 5.6 to 6.8 min each on 16 vCPUs (AMD EPYC).", "Together these used 3.3 vCPU-hours."]}}